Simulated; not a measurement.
{"material": "amorphous Al₀.₆P₀.₄O₁.₉ on InGaP₂", "family": "amorphous insulators on silicon, germanium and other cubic channels", "design": {"channel": "InGaP2", "host": "Al", "guest": "P", "share": 0.4, "nitrogen": 0}, "what": "one periodic stack of amorphous Al₀.₆P₀.₄O₁.₉ and InGaP₂(001), with two interfaces", "formula": "Al30Ga24In24O107P60", "method": "A stack is periodic, with two abrupt interfaces on InGaP₂(001), and has no native oxide, interlayer, hydrogen or fixed charge. Both of the channel's faces end in Ga and In. The insulator has just enough extra anions to take the electrons of the faces' cut bonds. The channel is an unstrained, ordered cell of eight atoms, and not a random alloy. The insulator was melted and quenched between the faces by the learned potential PET-MAD, with every mass set to 25 u, under restraints that keep the channel whole, its back bonds free of anions, the anions apart and the film unpolarised. Then r²SCAN relaxed it for up to about eight steps at one k-point, with the channel's inner planes held, and lined up the two sides by the potentials at their atoms. The insulator's edges are medians over 5 cells of the glass alone, which PET-MAD quenched and r²SCAN relaxed. They are from PBE0 with 1/ε∞ of exact exchange, in one snapshot of PET-MAD's zero-point and 300 K vibrations. The channel's edges are HSE06's at r²SCAN's lattice, with the valence edge raised as spin–orbit coupling raises r²SCAN's. The code is our DFT code, but for the channel's lattice and spin–orbit shift and the glass's ε∞, which are VASP's.", "check_against_measurements": {"summary": "This method failed its check, against internal photoemission from one group on 12 channels and photoemission from seven groups on silicon. Between channels, a change in the insulator's conduction edge over the channel's valence edge was 0.68 eV off (root mean square), where 0.5 was allowed and predicting no change gives 0.70. A change of insulator was 0.69 eV off for electrons, against 0.64, and 0.87 for holes, against 0.92. Without silica, both were about twice as far off as predicting no change. Against internal photoemission, the conduction edges of insulators other than silica lay 0.5 eV too low on silicon, on average, and 0.5 eV too high on germanium. Barriers for holes were 0.7 eV too high on average, and Al₂O₃'s and HfO₂'s on silicon 0.9 to 2.3 eV too high. Nine of the alloy channels weren't compared, SiGe among them. The channel's gap, which the barrier for electrons subtracts, is unchecked, as are the density, the permittivity and the bonds.", "properties": {}}, "caveats": ["The potential feels no long-range field, and it sets where the ions near the interface end up, and so the interface's dipole. Melting eight pairs again in r²SCAN moved their mean barriers by up to 0.7 eV, and the standard errors leave that out.", "A stack has a gap if r²SCAN gives it over 0.3 eV at its one k-point. The others are averaged in, and the mean is unsound if they are the majority.", "By our own rule, a cell is partly crystallised if its cations' strongest Bragg peak is over half a perfect crystal's. Glassy ones have 0.15 to 0.4 of it, and some lie between.", "The hybrid's gaps of these glasses can miss those of real films by about 2 eV either way. Silica's is 9.9 eV against a measured 8.9 (Afanas'ev and Stesmans, 2000)."], "this_stack": {"electron_barrier_ev": 4.246, "hole_barrier_ev": 2.633, "r2scan_gap_at_one_k_point_ev": 0.072}, "mean_of_all_stacks": {"electron_barrier_ev": 3.398, "hole_barrier_ev": 3.482, "percent_with_a_gap": 90.0}, "partly_crystallised": false, "strongest_bragg_peak_of_the_cations": 0.238, "mean_atom_of_the_channel_faces": {"bonds_to_insulator_anions": 2.25, "bonds_to_insulator_cations": 0.438, "bonds_along_the_face": 0.0, "share_with_under_four_bonds": 0.0}, "largest_force_left_ev_angstrom": 0.067, "quench_ps": 13.8, "structure_from_learned_potential": {"lattice_angstrom": [[11.355, 0.0, 0.0], [0.0, 11.355, 0.0], [0.0, 0.0, 33.175]], "sites_fractional": [["Ga", 0.9835, 0.9841, 0.4262], ["In", 0.2543, 0.252, 0.4353], ["Ga", 0.9871, 0.4997, 0.4157], ["In", 0.2944, 0.7717, 0.4338], ["Ga", 0.4791, 0.0024, 0.4239], ["In", 0.7566, 0.2499, 0.428], ["Ga", 0.5056, 0.4781, 0.4234], ["In", 0.7645, 0.7799, 0.4285], ["P", 0.12, 0.3708, 0.3863], ["P", 0.3728, 0.1339, 0.3825], ["P", 0.1231, 0.865, 0.3899], ["P", 0.3976, 0.6258, 0.3865], ["P", 0.623, 0.3639, 0.3813], ["P", 0.8883, 0.1266, 0.3845], ["P", 0.6126, 0.8788, 0.3848], ["P", 0.877, 0.6369, 0.3818], ["Ga", 0.0013, 0.251, 0.3422], ["In", 0.2449, 0.9966, 0.3434], ["Ga", 0.006, 0.7532, 0.3425], ["In", 0.2556, 0.5039, 0.3441], ["Ga", 0.4971, 0.2465, 0.3413], ["In", 0.7496, 0.0013, 0.3427], ["Ga", 0.504, 0.7507, 0.3426], ["In", 0.7489, 0.5007, 0.3408], ["P", 0.1144, 0.125, 0.2995], ["P", 0.3856, 0.375, 0.2995], ["P", 0.1144, 0.625, 0.2995], ["P", 0.3856, 0.875, 0.2995], ["P", 0.6144, 0.125, 0.2995], ["P", 0.8856, 0.375, 0.2995], ["P", 0.6144, 0.625, 0.2995], ["P", 0.8856, 0.875, 0.2995], ["Ga", 0.0, 0.0, 0.2567], ["In", 0.25, 0.25, 0.2567], ["Ga", 0.0, 0.5, 0.2567], ["In", 0.25, 0.75, 0.2567], ["Ga", 0.5, 0.0, 0.2567], ["In", 0.75, 0.25, 0.2567], ["Ga", 0.5, 0.5, 0.2567], ["In", 0.75, 0.75, 0.2567], ["P", 0.1144, 0.375, 0.2139], ["P", 0.3856, 0.125, 0.2139], ["P", 0.1144, 0.875, 0.2139], ["P", 0.3856, 0.625, 0.2139], ["P", 0.6144, 0.375, 0.2139], ["P", 0.8856, 0.125, 0.2139], ["P", 0.6144, 0.875, 0.2139], ["P", 0.8856, 0.625, 0.2139], ["Ga", 0.0, 0.25, 0.1711], ["In", 0.25, 0.0, 0.1711], ["Ga", 0.0, 0.75, 0.1711], ["In", 0.25, 0.5, 0.1711], ["Ga", 0.5, 0.25, 0.1711], ["In", 0.75, 0.0, 0.1711], ["Ga", 0.5, 0.75, 0.1711], ["In", 0.75, 0.5, 0.1711], ["P", 0.1144, 0.125, 0.1283], ["P", 0.3856, 0.375, 0.1283], ["P", 0.1144, 0.625, 0.1283], ["P", 0.3856, 0.875, 0.1283], ["P", 0.6144, 0.125, 0.1283], ["P", 0.8856, 0.375, 0.1283], ["P", 0.6144, 0.625, 0.1283], ["P", 0.8856, 0.875, 0.1283], ["Ga", 0.994, 0.0034, 0.0854], ["In", 0.2444, 0.2554, 0.0852], ["Ga", 0.9925, 0.5, 0.0844], ["In", 0.2473, 0.7542, 0.0883], ["Ga", 0.5028, 0.0054, 0.0856], ["In", 0.7468, 0.2538, 0.0801], ["Ga", 0.4945, 0.5051, 0.0865], ["In", 0.7525, 0.7485, 0.0855], ["P", 0.1037, 0.3748, 0.0411], ["P", 0.3875, 0.1356, 0.0442], ["P", 0.123, 0.8851, 0.0466], ["P", 0.3758, 0.6297, 0.046], ["P", 0.608, 0.3977, 0.0412], ["P", 0.8731, 0.1067, 0.0396], ["P", 0.618, 0.8773, 0.0461], ["P", 0.8791, 0.6227, 0.0405], ["Ga", 0.0165, 0.2131, 0.0034], ["In", 0.2696, 0.993, 0.0029], ["Ga", 0.0096, 0.7554, 0.0087], ["In", 0.2287, 0.5217, 0.003], ["Ga", 0.4632, 0.2947, 0.0048], ["In", 0.7336, 0.9719, 0.9883], ["Ga", 0.4896, 0.7614, 0.0071], ["In", 0.7232, 0.5317, 0.9902], ["Al", 0.1215, 0.2966, 0.5378], ["O", 0.0961, 0.882, 0.7566], ["Al", 0.1073, 0.9347, 0.5666], ["P", 0.4931, 0.2711, 0.7928], ["O", 0.8864, 0.9828, 0.9041], ["Al", 0.0665, 0.6237, 0.927], ["O", 0.018, 0.249, 0.579], ["O", 0.9409, 0.1724, 0.6417], ["O", 0.4124, 0.8891, 0.4527], ["Al", 0.9739, 0.7433, 0.8537], ["P", 0.558, 0.8244, 0.788], ["Al", 0.4681, 0.4458, 0.7247], ["Al", 0.8857, 0.8484, 0.931], ["O", 0.1154, 0.658, 0.9769], ["Al", 0.2554, 0.7593, 0.8246], ["O", 0.5303, 0.8658, 0.8359], ["O", 0.9928, 0.0259, 0.5842], ["O", 0.7437, 0.458, 0.8517], ["O", 0.3621, 0.4707, 0.7635], ["P", 0.7996, 0.7723, 0.6838], ["O", 0.8846, 0.386, 0.4476], ["O", 0.7172, 0.8617, 0.6647], ["O", 0.4603, 0.5508, 0.6787], ["O", 0.4889, 0.2561, 0.951], ["P", 0.1496, 0.0593, 0.4945], ["Al", 0.8264, 0.5219, 0.8135], ["O", 0.9927, 0.5527, 0.4704], ["O", 0.6053, 0.8383, 0.5598], ["Al", 0.0592, 0.3902, 0.8074], ["O", 0.9918, 0.3749, 0.5162], ["O", 0.7425, 0.1798, 0.9515], ["O", 0.2084, 0.3752, 0.5752], ["O", 0.3608, 0.412, 0.9785], ["O", 0.4985, 0.0656, 0.5785], ["O", 0.7841, 0.0945, 0.6848], ["O", 0.5878, 0.687, 0.8771], ["O", 0.1459, 0.9352, 0.5149], ["O", 0.7667, 0.4692, 0.7195], ["O", 0.8088, 0.3641, 0.9872], ["Al", 0.2359, 0.048, 0.6594], ["O", 0.5008, 0.6416, 0.6106], ["Al", 0.0021, 0.6104, 0.6646], ["O", 0.9166, 0.2531, 0.7119], ["P", 0.9096, 0.1382, 0.6876], ["O", 0.8587, 0.6842, 0.6556], ["O", 0.6333, 0.2305, 0.8806], ["P", 0.2615, 0.2875, 0.6946], ["P", 0.8486, 0.9886, 0.8592], ["O", 0.5519, 0.1535, 0.805], ["Al", 0.3825, 0.3585, 0.4988], ["Al", 0.4542, 0.9714, 0.9373], ["P", 0.4587, 0.1001, 0.6201], ["O", 0.2159, 0.6086, 0.5474], ["Al", 0.2251, 0.2115, 0.7736], ["O", 0.7609, 0.6113, 0.7774], ["O", 0.3696, 0.7344, 0.86], ["O", 0.9974, 0.0453, 0.7008], ["O", 0.5634, 0.1244, 0.4494], ["O", 0.9017, 0.6054, 0.8497], ["O", 0.9948, 0.498, 0.6991], ["O", 0.147, 0.1406, 0.5312], ["O", 0.1122, 0.9966, 0.8212], ["O", 0.4097, 0.7082, 0.5347], ["O", 0.3076, 0.0342, 0.9401], ["O", 0.1895, 0.3051, 0.7331], ["Al", 0.5942, 0.1021, 0.8528], ["Al", 0.188, 0.528, 0.5907], ["Al", 0.187, 0.1219, 0.931], ["O", 0.1239, 0.1525, 0.8875], ["P", 0.2186, 0.4632, 0.8754], ["P", 0.176, 0.9568, 0.783], ["O", 0.1034, 0.4168, 0.8581], ["O", 0.7491, 0.5862, 0.9299], ["O", 0.488, 0.8381, 0.9118], ["O", 0.6955, 0.257, 0.4856], ["Al", 0.6152, 0.381, 0.8672], ["O", 0.7388, 0.6882, 0.4812], ["O", 0.3786, 0.3519, 0.6941], ["O", 0.6135, 0.9241, 0.7681], ["O", 0.1158, 0.7367, 0.8389], ["Al", 0.5422, 0.7058, 0.5631], ["O", 0.7322, 0.0205, 0.5994], ["Al", 0.0436, 0.88, 0.7062], ["O", 0.1009, 0.2398, 0.8057], ["O", 0.506, 0.0626, 0.8946], ["O", 0.1969, 0.3292, 0.6567], ["O", 0.4014, 0.8744, 0.9817], ["O", 0.9218, 0.4214, 0.7843], ["O", 0.1514, 0.4893, 0.7829], ["Al", 0.9096, 0.4067, 0.7264], ["P", 0.3244, 0.6147, 0.5199], ["O", 0.8844, 0.8677, 0.8412], ["O", 0.5255, 0.366, 0.8236], ["O", 0.5763, 0.5483, 0.743], ["O", 0.6296, 0.5916, 0.5381], ["O", 0.1999, 0.5711, 0.9023], ["O", 0.6322, 0.0679, 0.5175], ["P", 0.2765, 0.5296, 0.7906], ["O", 0.8705, 0.9033, 0.4498], ["O", 0.5307, 0.4505, 0.9038], ["Al", 0.6282, 0.9864, 0.5638], ["Al", 0.1876, 0.7852, 0.6466], ["O", 0.2847, 0.8881, 0.7975], ["O", 0.1495, 0.1194, 0.6223], ["O", 0.6135, 0.5106, 0.4667], ["P", 0.4082, 0.6017, 0.6409], ["O", 0.2549, 0.0811, 0.467], ["Al", 0.698, 0.0151, 0.649], ["O", 0.3323, 0.4997, 0.6184], ["O", 0.7112, 0.6912, 0.7106], ["O", 0.7331, 0.8312, 0.9377], ["P", 0.7041, 0.5761, 0.7371], ["P", 0.829, 0.2863, 0.9499], ["O", 0.5766, 0.0372, 0.9642], ["Al", 0.0614, 0.1276, 0.842], ["O", 0.084, 0.5834, 0.6212], ["O", 0.4063, 0.2282, 0.6171], ["O", 0.9727, 0.5102, 0.9242], ["O", 0.4, 0.3771, 0.4463], ["O", 0.1788, 0.9188, 0.677], ["O", 0.1623, 0.8363, 0.5983], ["O", 0.9554, 0.2387, 0.9528], ["O", 0.2883, 0.3708, 0.899], ["O", 0.8884, 0.8332, 0.7112], ["O", 0.0383, 0.0788, 0.4684], ["Al", 0.5954, 0.1602, 0.9289], ["P", 0.0254, 0.1425, 0.6055], ["O", 0.2185, 0.065, 0.7602], ["O", 0.8033, 0.4919, 0.509], ["P", 0.491, 0.7781, 0.871], ["O", 0.2309, 0.3207, 0.4959], ["O", 0.391, 0.4952, 0.5221], ["O", 0.5575, 0.0906, 0.6516], ["O", 0.3581, 0.2476, 0.7955], ["O", 0.2855, 0.1553, 0.6922], ["O", 0.9237, 0.8681, 0.9811], ["O", 0.0775, 0.7386, 0.6809], ["O", 0.2925, 0.66, 0.7865], ["O", 0.486, 0.243, 0.5101], ["O", 0.1438, 0.1339, 0.9811], ["Al", 0.6482, 0.7036, 0.9278], ["Al", 0.4203, 0.3844, 0.9293], ["P", 0.9208, 0.45, 0.4882], ["O", 0.5795, 0.6655, 0.9743], ["O", 0.8089, 0.353, 0.9112], ["P", 0.5915, 0.1717, 0.493], ["O", 0.2808, 0.6407, 0.4772], ["O", 0.9104, 0.0959, 0.8408], ["O", 0.5289, 0.3132, 0.751], ["O", 0.3005, 0.4974, 0.8378], ["Al", 0.843, 0.505, 0.8964], ["O", 0.3183, 0.6992, 0.6487], ["Al", 0.3013, 0.3388, 0.617], ["O", 0.987, 0.7513, 0.9084], ["O", 0.3606, 0.0139, 0.6321], ["O", 0.7171, 0.0061, 0.8536], ["P", 0.6889, 0.5754, 0.4979]]}, "structure_after_r2scan": {"lattice_angstrom": [[11.355, 0.0, 0.0], [0.0, 11.355, 0.0], [0.0, 0.0, 33.175]], "sites_fractional": [["Ga", 0.9814, 0.984, 0.4268], ["In", 0.2529, 0.2471, 0.4363], ["Ga", 0.9881, 0.4969, 0.4162], ["In", 0.2928, 0.7684, 0.4356], ["Ga", 0.4804, 0.9989, 0.4243], ["In", 0.7547, 0.2477, 0.4288], ["Ga", 0.5043, 0.4754, 0.4249], ["In", 0.766, 0.7748, 0.4295], ["P", 0.1208, 0.3677, 0.3867], ["P", 0.3741, 0.1315, 0.383], ["P", 0.1224, 0.8634, 0.3908], ["P", 0.3978, 0.6243, 0.3872], ["P", 0.6218, 0.3625, 0.3819], ["P", 0.8877, 0.1262, 0.3846], ["P", 0.6139, 0.8746, 0.3853], ["P", 0.8786, 0.6344, 0.382], ["Ga", 0.0009, 0.2506, 0.3423], ["In", 0.2439, 0.9952, 0.3441], ["Ga", 0.0059, 0.7534, 0.3429], ["In", 0.2548, 0.5031, 0.3447], ["Ga", 0.4965, 0.246, 0.3415], ["In", 0.7484, 0.0003, 0.3432], ["Ga", 0.5028, 0.75, 0.3429], ["In", 0.7478, 0.4994, 0.3414], ["P", 0.1144, 0.125, 0.2995], ["P", 0.3856, 0.375, 0.2995], ["P", 0.1144, 0.625, 0.2995], ["P", 0.3856, 0.875, 0.2995], ["P", 0.6144, 0.125, 0.2995], ["P", 0.8856, 0.375, 0.2995], ["P", 0.6144, 0.625, 0.2995], ["P", 0.8856, 0.875, 0.2995], ["Ga", 0.0, 0.0, 0.2567], ["In", 0.25, 0.25, 0.2567], ["Ga", 0.0, 0.5, 0.2567], ["In", 0.25, 0.75, 0.2567], ["Ga", 0.5, 0.0, 0.2567], ["In", 0.75, 0.25, 0.2567], ["Ga", 0.5, 0.5, 0.2567], ["In", 0.75, 0.75, 0.2567], ["P", 0.1144, 0.375, 0.2139], ["P", 0.3856, 0.125, 0.2139], ["P", 0.1144, 0.875, 0.2139], ["P", 0.3856, 0.625, 0.2139], ["P", 0.6144, 0.375, 0.2139], ["P", 0.8856, 0.125, 0.2139], ["P", 0.6144, 0.875, 0.2139], ["P", 0.8856, 0.625, 0.2139], ["Ga", 0.0, 0.25, 0.1711], ["In", 0.25, 0.0, 0.1711], ["Ga", 0.0, 0.75, 0.1711], ["In", 0.25, 0.5, 0.1711], ["Ga", 0.5, 0.25, 0.1711], ["In", 0.75, 0.0, 0.1711], ["Ga", 0.5, 0.75, 0.1711], ["In", 0.75, 0.5, 0.1711], ["P", 0.1144, 0.125, 0.1283], ["P", 0.3856, 0.375, 0.1283], ["P", 0.1144, 0.625, 0.1283], ["P", 0.3856, 0.875, 0.1283], ["P", 0.6144, 0.125, 0.1283], ["P", 0.8856, 0.375, 0.1283], ["P", 0.6144, 0.625, 0.1283], ["P", 0.8856, 0.875, 0.1283], ["Ga", 0.9941, 0.0028, 0.0854], ["In", 0.2443, 0.2554, 0.0847], ["Ga", 0.9928, 0.4996, 0.0841], ["In", 0.2475, 0.754, 0.0881], ["Ga", 0.502, 0.0056, 0.0855], ["In", 0.7464, 0.2541, 0.0798], ["Ga", 0.4942, 0.505, 0.0864], ["In", 0.7522, 0.7491, 0.0853], ["P", 0.1034, 0.374, 0.0404], ["P", 0.3875, 0.1348, 0.0436], ["P", 0.1233, 0.8846, 0.0459], ["P", 0.3766, 0.6293, 0.0453], ["P", 0.6066, 0.3969, 0.0405], ["P", 0.8724, 0.1049, 0.0394], ["P", 0.6174, 0.8779, 0.0456], ["P", 0.8792, 0.6224, 0.0404], ["Ga", 0.017, 0.2111, 0.0029], ["In", 0.2711, 0.991, 0.0018], ["Ga", 0.0102, 0.7543, 0.0078], ["In", 0.2289, 0.5215, 0.002], ["Ga", 0.4605, 0.2944, 0.0036], ["In", 0.7331, 0.9713, 0.987], ["Ga", 0.4906, 0.7604, 0.0058], ["In", 0.7254, 0.5305, 0.9896], ["Al", 0.1195, 0.2899, 0.5383], ["O", 0.0973, 0.8804, 0.7561], ["Al", 0.0998, 0.9282, 0.5661], ["P", 0.4942, 0.2697, 0.7941], ["O", 0.8896, 0.9816, 0.9038], ["Al", 0.0673, 0.6211, 0.9262], ["O", 0.0135, 0.2432, 0.5787], ["O", 0.9326, 0.1666, 0.641], ["O", 0.4144, 0.8845, 0.4529], ["Al", 0.977, 0.741, 0.8532], ["P", 0.5492, 0.8304, 0.7844], ["Al", 0.4675, 0.4413, 0.7246], ["Al", 0.8864, 0.8468, 0.9304], ["O", 0.1152, 0.6564, 0.9762], ["Al", 0.2574, 0.7537, 0.8224], ["O", 0.5347, 0.8651, 0.8338], ["O", 0.9872, 0.021, 0.5839], ["O", 0.748, 0.4537, 0.8521], ["O", 0.3596, 0.4673, 0.7623], ["P", 0.7987, 0.7659, 0.6841], ["O", 0.8842, 0.3829, 0.4475], ["O", 0.7149, 0.8534, 0.6644], ["O", 0.4542, 0.5469, 0.679], ["O", 0.4854, 0.2531, 0.9502], ["P", 0.1466, 0.0541, 0.4946], ["Al", 0.8282, 0.5183, 0.8134], ["O", 0.9926, 0.5491, 0.4709], ["O", 0.6047, 0.8309, 0.5599], ["Al", 0.0573, 0.3842, 0.8067], ["O", 0.9921, 0.3692, 0.5157], ["O", 0.7375, 0.1802, 0.9537], ["O", 0.2058, 0.369, 0.5754], ["O", 0.3605, 0.4124, 0.9773], ["O", 0.4971, 0.0581, 0.5769], ["O", 0.7789, 0.0861, 0.6846], ["O", 0.5946, 0.69, 0.8763], ["O", 0.1388, 0.929, 0.5143], ["O", 0.7626, 0.4635, 0.7198], ["O", 0.8108, 0.3624, 0.9892], ["Al", 0.2322, 0.0412, 0.658], ["O", 0.5011, 0.6355, 0.6111], ["Al", 0.0005, 0.6031, 0.6647], ["O", 0.9107, 0.2456, 0.7117], ["P", 0.9042, 0.1313, 0.6872], ["O", 0.8577, 0.6781, 0.6559], ["O", 0.6365, 0.2268, 0.8811], ["P", 0.2683, 0.2786, 0.6939], ["P", 0.8516, 0.9864, 0.8588], ["O", 0.5535, 0.1518, 0.8056], ["Al", 0.3826, 0.3508, 0.4994], ["Al", 0.4522, 0.9678, 0.9353], ["P", 0.4544, 0.0921, 0.6183], ["O", 0.2157, 0.6008, 0.5472], ["Al", 0.2286, 0.2078, 0.7739], ["O", 0.7583, 0.6057, 0.7778], ["O", 0.3794, 0.7227, 0.854], ["O", 0.9937, 0.0394, 0.6996], ["O", 0.568, 0.1201, 0.4491], ["O", 0.9052, 0.6028, 0.849], ["O", 0.9901, 0.4907, 0.6987], ["O", 0.1468, 0.1337, 0.5318], ["O", 0.1171, 0.9939, 0.8207], ["O", 0.4096, 0.7007, 0.535], ["O", 0.3061, 0.0306, 0.9388], ["O", 0.1964, 0.2968, 0.7322], ["Al", 0.5972, 0.0992, 0.8528], ["Al", 0.1861, 0.5217, 0.5908], ["Al", 0.1863, 0.1192, 0.9303], ["O", 0.1248, 0.1517, 0.8868], ["P", 0.2187, 0.4629, 0.8736], ["P", 0.1791, 0.9539, 0.7822], ["O", 0.1035, 0.4146, 0.8569], ["O", 0.755, 0.5872, 0.9297], ["O", 0.4767, 0.8352, 0.9085], ["O", 0.6966, 0.2518, 0.487], ["Al", 0.6195, 0.3776, 0.8681], ["O", 0.74, 0.6838, 0.4821], ["O", 0.3865, 0.3407, 0.6936], ["O", 0.6137, 0.9273, 0.7658], ["O", 0.1202, 0.7368, 0.84], ["Al", 0.5415, 0.6973, 0.5636], ["O", 0.7287, 0.0118, 0.5996], ["Al", 0.0424, 0.8747, 0.7059], ["O", 0.1022, 0.2353, 0.8049], ["O", 0.5065, 0.06, 0.8937], ["O", 0.2024, 0.3238, 0.6567], ["O", 0.4007, 0.8712, 0.9805], ["O", 0.9194, 0.4154, 0.784], ["O", 0.1476, 0.4805, 0.7806], ["Al", 0.9052, 0.3994, 0.7261], ["P", 0.3251, 0.6065, 0.5202], ["O", 0.8874, 0.8654, 0.8411], ["O", 0.5267, 0.3638, 0.8252], ["O", 0.5733, 0.5462, 0.7429], ["O", 0.6307, 0.5858, 0.5387], ["O", 0.2, 0.5696, 0.9011], ["O", 0.6336, 0.0602, 0.5171], ["P", 0.2707, 0.5265, 0.788], ["O", 0.8699, 0.9003, 0.4502], ["O", 0.5369, 0.4485, 0.905], ["Al", 0.6257, 0.9791, 0.5631], ["Al", 0.1829, 0.7785, 0.646], ["O", 0.2873, 0.884, 0.7963], ["O", 0.1423, 0.1153, 0.6229], ["O", 0.6157, 0.5058, 0.4672], ["P", 0.4054, 0.5966, 0.6406], ["O", 0.2516, 0.0732, 0.4668], ["Al", 0.6924, 0.0054, 0.6496], ["O", 0.3319, 0.4943, 0.6175], ["O", 0.7111, 0.6863, 0.7112], ["O", 0.733, 0.8321, 0.9366], ["P", 0.7018, 0.571, 0.7376], ["P", 0.8261, 0.2848, 0.9515], ["O", 0.5741, 0.0326, 0.9632], ["Al", 0.0642, 0.1237, 0.8413], ["O", 0.0819, 0.5766, 0.6212], ["O", 0.406, 0.2213, 0.615], ["O", 0.9758, 0.5054, 0.9238], ["O", 0.3999, 0.3719, 0.4468], ["O", 0.1764, 0.9125, 0.6762], ["O", 0.1536, 0.83, 0.598], ["O", 0.9516, 0.2346, 0.9528], ["O", 0.2921, 0.3722, 0.8965], ["O", 0.8868, 0.8287, 0.7111], ["O", 0.0356, 0.0792, 0.4689], ["Al", 0.5936, 0.1573, 0.9287], ["P", 0.0195, 0.1374, 0.6055], ["O", 0.223, 0.0619, 0.7596], ["O", 0.8043, 0.487, 0.5095], ["P", 0.494, 0.7756, 0.8682], ["O", 0.2309, 0.3136, 0.4966], ["O", 0.3922, 0.4875, 0.5226], ["O", 0.5512, 0.0791, 0.6505], ["O", 0.3592, 0.2463, 0.7969], ["O", 0.2892, 0.1464, 0.6901], ["O", 0.9223, 0.8663, 0.9808], ["O", 0.0756, 0.7313, 0.6812], ["O", 0.2794, 0.657, 0.7823], ["O", 0.4859, 0.2345, 0.5098], ["O", 0.1449, 0.1336, 0.9806], ["Al", 0.6521, 0.702, 0.927], ["Al", 0.4211, 0.3834, 0.928], ["P", 0.9212, 0.4456, 0.4882], ["O", 0.583, 0.6656, 0.9736], ["O", 0.8039, 0.3539, 0.9135], ["P", 0.593, 0.1655, 0.4931], ["O", 0.2841, 0.6317, 0.4771], ["O", 0.9132, 0.0929, 0.8399], ["O", 0.5301, 0.3118, 0.7524], ["O", 0.2965, 0.4999, 0.8354], ["Al", 0.8457, 0.5021, 0.8963], ["O", 0.3153, 0.6947, 0.6468], ["Al", 0.3021, 0.3334, 0.6162], ["O", 0.9866, 0.7482, 0.9081], ["O", 0.3537, 0.0076, 0.6287], ["O", 0.7202, 0.0039, 0.8536], ["P", 0.6903, 0.5705, 0.4986]]}, "definitions": "The barrier for holes is the channel's valence edge less the insulator's, and that for electrons is the insulator's conduction edge less the channel's. By our own rule, the glass's valence edge passes over one filled level for every 20 anions, which in oxides usually puts it 0.2 to 0.7 eV under the highest, and with nitrogen can put it further. Its conduction edge passes over up to as many empty levels that are spread over fewer than ten atoms.", "run_times": ["r²SCAN and HSE06 on the channel's crystal in our DFT code (8 atoms): 85 s on 16 vCPUs (Intel Xeon).", "melt, quench and vibrations of the glass with PET-MAD, 6 runs (116 atoms): 2,844 to 3,034 s each on 4 vCPUs (AMD EPYC).", "r²SCAN relaxation of the glass in our DFT code, with no result: 338 s on 16 vCPUs (AMD EPYC).", "r²SCAN relaxation of the glass in our DFT code, 5 runs (116 atoms): 113 to 223 s each on 16 vCPUs (AMD EPYC).", "levels of the glass in our DFT code, once with HSE06 and twice with dielectric-dependent PBE0, 5 runs (116 atoms): 289 to 526 s each on 16 vCPUs (AMD EPYC, Intel Xeon).", "melt and quench of the insulator on the channel with PET-MAD, 10 runs (245 atoms): 583 to 2,730 s each on 16 vCPUs (AMD EPYC, Intel Xeon).", "r²SCAN relaxation of the stack in our DFT code, 10 runs (245 atoms): 222 to 728 s each on 16 vCPUs (AMD EPYC, Intel Xeon)."]}